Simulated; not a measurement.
{"formula": "TaCoRuAl", "space_group": "F-43m", "property": "magnetic moments under pressure", "method": {"name": "r²SCAN, from cells of slightly less and more volume with the shape and atoms relaxed, at 0 K", "program": "dft", "known_error": "In our tests of r²SCAN on three strongly magnetic metals, the net moment's fall with pressure was within 12% of the measured one in two of them, but three times too small in YFe₂, and in 29 crystals whose d ln m/d ln V was 1 or more, another meta-GGA found no magnetic order in half, and typically differed by a factor of two in the rest."}, "notes": ["The values leave out spin–orbit coupling.", "The remaining notes are on the crystal's structure and ground state.", "r²SCAN puts the magnetic metals Cr, Fe and Co too low in energy beside many of their compounds, so one that has been made can seem unstable, most of all where that element is among its competing phases.", "r²SCAN can give a metal moments that are too large, or that the real one lacks, and can choose the wrong order."], "values": {"log_moment_slope_with_log_volume": 1.39, "hydrostatic_bulk_modulus_GPa": 227}, "structure": {"cell": {"a": 6.06}, "sites": [["Ta", "4a", 0, 0, 0], ["Co", "4c", 0.25, 0.25, 0.25], ["Ru", "4d", 0.75, 0.75, 0.75], ["Al", "4b", 0.5, 0.5, 0.5]], "relaxed_in": "r²SCAN", "starting_structure": "a calculated one from the Open Quantum Materials Database"}, "ground_state": {"method": "r²SCAN", "program": "dft", "energy_above_hull_meV_per_atom": 73, "magnetic_order": "antiferromagnetic"}, "notes_on_the_results": {"notes": ["With 2% less and more volume (steps of 0.02 in ln V), and the shape and atoms relaxed, in the same magnetic order, the pressure changes by +4.73 and −4.34 GPa, which is a bulk modulus of 227 GPa.", "The integral of the spin density's size, which is 0.44 μB per atom, changes by −2.75% when squeezed and by +2.79% when stretched, so d ln m/d ln V is 1.39."]}, "run_times": {"this_property": ["r²SCAN relaxation in a fixed cell, 5 runs (8 atoms, 768 k-points, spin-polarised, 1 step): 13 to 21 s each on 16 vCPUs, summing to 89 s."]}}